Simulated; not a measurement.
{"series": "Guests making the same hops into vacancies of amorphous Ti₄₇N₃₃O₂₀, in which only the guest changes", "guest": "Be", "host": "amorphous Ti₄₇N₃₃O₂₀", "what": "One Be atom on a site of Ti, hopping into a vacancy of that site's element beside it. A real glass needn't diffuse by vacancies, which can close up, above all when it's warm.", "method": "Plane-wave PAW DFT in our DFT code, in neutral cells at the host's own lattice, with a Gaussian smearing of 0.1 eV and no vibrational terms. r²SCAN relaxed the atoms to about 0.025 eV/Å, and ran climbing-image elastic bands to 0.06, at the one k-point (¼, ¼, ¼) and without the program's default test that a top has only one unstable direction. Its energies are single points with a search for lower electronic states, on a shifted 2×2×2 mesh, with a smooth cutoff centred on 540 eV, and are extrapolated to no smearing. PBEsol and RPBE have the same structures, scaled to the host's volume in that functional, with no relaxation or search of their own, so a very low barrier can come out negative. They start from r²SCAN's state, or for a foreign guest from V to Ni afresh, with a moment on it.", "search": "The learned potential PET-MAD-S 1.6 tried 24 random vacancies, each with up to three of its nearest like atoms. 20 stayed open at both ends of a hop with a barrier, and each took its easiest such hop. r²SCAN ran 12 of them for the host's own atom, and these are among those that it confirmed. So they aren't a fair sample of all its sites, and probably favour that atom over a guest. A guest starts from that atom's band. The potential also relaxed three bowed paths for it, and r²SCAN ran the lowest that went another way, if that was about as low. Other neighbours' hops, and the vacancy's way back round the guest, weren't tried.", "definitions": "The substitution energy is that of exchanging a host atom for the guest, with both elements as reservoirs. It and the binding count from any lower state to which the host relaxed once its atom was put back (host_settled_by_eV). A vacancy's formation energy is against its own element too. The binding is positive where the guest makes the vacancy cheaper to form. The barrier is the path's top over its start. The activation over the host's own atom is the guest's barrier, less that atom's on the same hop and less the binding. An element's reference is its crystal, relaxed in each functional: hexagonal close-packed Be; hexagonal close-packed Ti. A rate is (kT/h) exp(−barrier/kT), with that prefactor assumed, for a guest that is already at the start. It ignores the hop back, and so is no rate of diffusion. Neighbours lie within 0.45 Å of the sum of the two covalent radii. Charges and volumes are Bader's, and are null where the program warned of unstable basins at or beside the guest, and for Be, whose charges proved erratic. Moments are Hirshfeld's, and in a host that is otherwise no magnet a small one on the cell alone may be an artefact. atoms_near lists those within 3.6 Å of the guest, by their x, y and z from it in Å. band is at the one k-point, and gives each image's distance of the guest from its start in Å, and its energy in eV. Of the other bands, an unfinished one was usually stopped as too high, so its top is no saddle, and one to no well ends under 0.05 eV below its top. band's_warnings are the program's own codes. estimated_change_at_a_relaxed_volume_eV comes from the pressures and the bulk modulus, and isn't included in any value.", "lab_check": "This sort of host hasn't been checked. In metallic glasses, changes between guests in the main method's mean activation over the host's own atom missed those in measured activation energies of diffusion by 105% of their size.", "known_errors": "Sites differ, and one guest's barriers in one host scatter by a median 60% of their mean. A missed path leaves a barrier too high. Twice as many bowed paths from another seed moved 48 barriers by a mean of 0.000 eV (0.0% of their mean size). Going from the one k-point to the mesh moved 1309 barriers of voids and vacancies by a mean of 0.05 eV (5% of their mean size), and a 3×3×3 mesh then moved 16 voids' barriers by a mean of 0.02 eV (1% of their mean size). VASP's r²SCAN, on the same structures, differed from 23 barriers by a mean of 0.005 eV (0.5% of their mean size). The test of a top's order left 13 voids' barriers unchanged, 12 of them in metallic glasses. Three more, in trial cells of nitrides, gave no comparison, as the repeat found a lower start. No larger cell was tried.", "the_host": {"cells": "3 periodic cells with no surface, chosen from four or five for a low energy and no strong Bragg peak, though so small a cell can be partly ordered or demixed. Learned potentials quenched them from the melt (NEP89, under 1 GPa, at about 400 K/ps; PET-MAD-S 1.6 at about 700 K/ps), with springs to keep hot anions from pairing. The learned PET-MAD-S 1.6 annealed each briefly and kept whichever of 400 or more local disturbances, swaps of unlike atoms among them, lowered it, and r²SCAN relaxed it to about zero stress. Such a glass can still settle further, and a deposited film can be more porous, less pure or crystalline.", "atoms_in_a_cell": {"N": 40, "O": 24, "Ti": 56}, "in_r²SCAN_without_spin": {"density_g_cm3": 4.66, "one_cell's_rough_bulk_modulus_GPa": 180, "states_at_the_Fermi_level_per_eV_and_atom": 0.39, "mean_Bader_charges_e": {"N": -1.72, "O": -1.32, "Ti": 1.79}}}, "over_the_hops": {"on_Ti_sites": {"substitution_energy_eV": {"count": 4, "mean": {"r²SCAN": 1.81, "PBEsol": 1.94, "RPBE": 1.55}, "r²SCAN's_range": [1.31, 2.19], "r²SCAN's_standard_error": 0.18, "methods'_agreement_beyond_0.05_eV": {"on_each_member's_sign": {"agree": 4, "disagree": 0}, "on_each_pair's_order": {"agree": 5, "disagree": 1}}}, "binding_to_the_vacancy_eV": {"count": 2, "mean": {"r²SCAN": 0.21, "PBEsol": 0.06, "RPBE": 0.13}, "r²SCAN's_range": [-0.15, 0.57], "r²SCAN's_standard_error": 0.36, "methods'_agreement_beyond_0.05_eV": {"on_each_member's_sign": {"agree": 2, "disagree": 0}, "on_each_pair's_order": {"agree": 1, "disagree": 0}}}, "barrier_eV": {"count": 2, "mean": {"r²SCAN": 0.43, "PBEsol": 0.44, "RPBE": 0.58}, "r²SCAN's_range": [0.22, 0.64], "r²SCAN's_standard_error": 0.21, "methods'_agreement_beyond_0.05_eV": {"on_each_member's_sign": {"agree": 2, "disagree": 0}, "on_each_pair's_order": {"agree": 1, "disagree": 0}}}, "activation_over_the_host's_own_atom_eV": {"count": 2, "mean": {"r²SCAN": -0.82, "PBEsol": -0.86, "RPBE": -0.65}, "r²SCAN's_range": [-0.87, -0.77], "r²SCAN's_standard_error": 0.05, "methods'_agreement_beyond_0.05_eV": {"on_each_member's_sign": {"agree": 2, "disagree": 0}, "on_each_pair's_order": {"agree": 0, "disagree": 1}}}}}, "hops": [{"hop": 1, "cell": 1, "between_sites_of": "Ti", "doubts": ["Some of these results are doubtful; see the notes after them."], "barrier_eV": {"r²SCAN": 0.22, "PBEsol": 0.19, "RPBE": 0.27}, "end_over_start_eV": {"r²SCAN": -0.73, "RPBE": -0.54}, "substitution_energy_eV": {"r²SCAN": 2.19, "PBEsol": 2.2, "RPBE": 1.82}, "binding_to_the_vacancy_eV": {"r²SCAN": -0.15, "PBEsol": -0.26, "RPBE": -0.23}, "activation_over_the_host's_own_atom_eV": {"r²SCAN": -0.77, "PBEsol": -0.91, "RPBE": -0.65}, "barrier_of_the_host's_own_atom_eV": {"r²SCAN": 1.15, "PBEsol": 1.36, "RPBE": 1.15}, "vacancy's_formation_energy_with_no_guest_eV": {"r²SCAN": 2.46, "PBEsol": 2.42, "RPBE": 1.74}, "log10_of_the_hop's_rate_per_s": {"100 °C": {"r²SCAN": 9.9, "PBEsol": 10.3, "RPBE": 9.3, "spread": 1.0}, "400 °C": {"r²SCAN": 11.5, "PBEsol": 11.7, "RPBE": 11.2, "spread": 0.5}}, "in_r²SCAN": {"with_no_vacancy": {"distance_from_the_site_Å": 0.6, "neighbours": {"N": {"count": 2, "shortest_Å": 1.69, "mean_Å": 1.71}, "O": {"count": 1, "shortest_Å": 1.64, "mean_Å": 1.64}, "Ti": {"count": 4, "shortest_Å": 2.54, "mean_Å": 2.64}}, "charge_e": null, "moment_μB": 0.0, "cell's_moment_μB": 0.9}, "at_the_start": {"neighbours": {"N": {"count": 2, "shortest_Å": 1.67, "mean_Å": 1.68}, "O": {"count": 1, "shortest_Å": 1.61, "mean_Å": 1.61}, "Ti": {"count": 5, "shortest_Å": 2.36, "mean_Å": 2.72}}, "charge_e": null, "moment_μB": 0.0, "cell's_moment_μB": 0.0, "atoms_near": "O 1.14 -0.51 1.01; N 0.45 0.25 -1.59; N -0.83 -1.46 -0.20; Ti 1.27 -1.75 -0.96; N -2.11 0.75 1.34; Ti 0.08 -2.08 1.69; Ti -1.31 -0.99 -2.23; Ti -0.79 1.96 -1.89; O -0.05 2.84 -0.34; Ti -2.64 -1.25 0.54; N 0.64 -3.32 0.18; O 2.36 2.36 0.80; Ti -1.79 -0.41 2.97"}, "at_the_top": {"neighbours": {"N": {"count": 2, "shortest_Å": 1.63, "mean_Å": 1.87}, "O": {"count": 1, "shortest_Å": 1.58, "mean_Å": 1.58}, "Ti": {"count": 4, "shortest_Å": 2.47, "mean_Å": 2.76}}, "charge_e": null, "moment_μB": 0.0, "cell's_moment_μB": 0.2, "atoms_near": "O 0.91 -0.78 1.02; N 0.23 -0.12 -1.61; N -1.08 -1.81 -0.18; O -0.40 2.18 -0.16; Ti 0.96 -2.08 -0.93; Ti -1.09 1.57 -1.88; N -2.42 0.40 1.44; Ti -0.20 -2.35 1.67; Ti -1.57 -1.35 -2.17; O 2.09 1.99 0.82; Ti -2.88 -1.60 0.57; Ti 0.64 3.05 1.34; N 0.45 1.73 2.94; Ti 2.61 -1.56 1.92"}, "moving_most_across_the_top": "the guest", "at_the_end": {"neighbours": {"N": {"count": 1, "shortest_Å": 1.7, "mean_Å": 1.7}, "O": {"count": 2, "shortest_Å": 1.58, "mean_Å": 1.59}, "Ti": {"count": 2, "shortest_Å": 2.54, "mean_Å": 2.63}}, "charge_e": null, "moment_μB": 0.0, "cell's_moment_μB": 0.2}, "jump_Å": 1.93, "neighbours_left_behind": 6, "other_atoms_that_moved_over_1_Å": [], "band": [[0.0, 0.0], [0.2, 0.14], [0.5, 0.23], [0.8, -0.06], [1.2, -0.31], [1.4], [1.7, -0.6], [1.9, -0.68]], "other_bands'_tops_eV": ["0.23"], "moved_with_spin": false, "rise_in_the_cell's_pressure_from_start_to_top_GPa": -0.36, "estimated_change_at_a_relaxed_volume_eV": {"barrier": 0.0}}, "notes_on_the_results": {"doubts": ["At the end, the guest lies over 1 Å from its place in the hop of the host's own atom."]}}, {"hop": 2, "cell": 1, "between_sites_of": "Ti", "no_barrier": "From both sites the guest relaxed to within 1 Å of one place, so it makes no hop between them.", "no_binding": "The guest's places with and without the vacancy are 2.4 Å apart, so the difference between two sites would count as binding.", "doubts": ["At the start, the guest lies over 1 Å from its place in the hop of the host's own atom."], "substitution_energy_eV": {"r²SCAN": 1.88, "PBEsol": 1.99, "RPBE": 1.67}, "barrier_of_the_host's_own_atom_eV": {"r²SCAN": 0.71, "PBEsol": 0.8, "RPBE": 0.75}, "vacancy's_formation_energy_with_no_guest_eV": {"r²SCAN": 2.74, "PBEsol": 3.13, "RPBE": 2.19}, "in_r²SCAN": {"with_no_vacancy": {"distance_from_the_site_Å": 0.9, "neighbours": {"N": {"count": 3, "shortest_Å": 1.66, "mean_Å": 1.74}, "Ti": {"count": 6, "shortest_Å": 2.4, "mean_Å": 2.6}}, "charge_e": null, "moment_μB": 0.0, "cell's_moment_μB": 0.7}, "at_the_start": {"neighbours": {"N": {"count": 4, "shortest_Å": 1.72, "mean_Å": 1.81}, "Ti": {"count": 5, "shortest_Å": 2.58, "mean_Å": 2.75}}, "charge_e": null, "moment_μB": 0.0, "cell's_moment_μB": 0.5, "atoms_near": "N -0.04 -1.36 1.04; N -1.62 0.70 0.35; N 0.25 -0.81 -1.59; N 1.68 0.69 0.63; Ti -2.07 -1.03 1.15; Ti -0.19 -2.55 -0.57; Ti 2.01 -1.40 0.96; Ti 2.21 -1.03 -1.61; Ti -1.40 2.57 0.67; Ti 1.45 2.61 0.65; O -0.15 3.03 -0.68; N -2.31 -2.37 -0.25; N 1.85 -2.87 -0.56; Ti -0.45 -0.81 -3.46"}}}, {"hop": 3, "cell": 2, "between_sites_of": "Ti", "no_barrier": "From both sites the guest relaxed to within 1 Å of one place, so it makes no hop between them.", "no_binding": "The guest's places with and without the vacancy are 1.4 Å apart, so the difference between two sites might count as binding.", "substitution_energy_eV": {"r²SCAN": 1.31, "PBEsol": 1.53, "RPBE": 1.09}, "barrier_of_the_host's_own_atom_eV": {"r²SCAN": 0.88, "PBEsol": 0.92, "RPBE": 0.84}, "vacancy's_formation_energy_with_no_guest_eV": {"r²SCAN": 2.26, "PBEsol": 2.71, "RPBE": 1.71}, "in_r²SCAN": {"with_no_vacancy": {"distance_from_the_site_Å": 0.3, "neighbours": {"N": {"count": 3, "shortest_Å": 1.75, "mean_Å": 1.78}, "O": {"count": 1, "shortest_Å": 1.69, "mean_Å": 1.69}, "Ti": {"count": 4, "shortest_Å": 2.51, "mean_Å": 2.68}}, "charge_e": null, "moment_μB": 0.0}, "at_the_start": {"neighbours": {"N": {"count": 3, "shortest_Å": 1.65, "mean_Å": 1.68}, "Ti": {"count": 3, "shortest_Å": 2.46, "mean_Å": 2.72}}, "charge_e": null, "moment_μB": 0.0, "cell's_moment_μB": 0.3, "atoms_near": "N 1.32 -0.96 -0.24; N 0.09 0.93 -1.39; N -0.83 -0.67 1.35; Ti 0.68 -2.01 1.26; Ti 1.16 -0.84 -2.27; O -1.69 -2.17 -1.04; Ti -2.43 0.36 1.72; N 0.95 1.63 2.36; Ti -0.66 2.93 -0.74; Ti 0.15 0.03 3.16; Ti 1.83 1.81 -1.91; N -3.20 0.44 0.01; Ti -1.12 1.12 -2.92; Ti 3.22 -0.94 0.21; O 1.31 3.14 -0.53"}}}, {"hop": 4, "cell": 3, "between_sites_of": "Ti", "barrier_eV": {"r²SCAN": 0.64, "PBEsol": 0.69, "RPBE": 0.88}, "end_over_start_eV": {"r²SCAN": -0.02, "PBEsol": 0.13, "RPBE": 0.31}, "substitution_energy_eV": {"r²SCAN": 1.87, "PBEsol": 2.05, "RPBE": 1.6}, "binding_to_the_vacancy_eV": {"r²SCAN": 0.57, "PBEsol": 0.39, "RPBE": 0.49}, "activation_over_the_host's_own_atom_eV": {"r²SCAN": -0.87, "PBEsol": -0.8, "RPBE": -0.65}, "barrier_of_the_host's_own_atom_eV": {"r²SCAN": 0.94, "PBEsol": 1.1, "RPBE": 1.04}, "vacancy's_formation_energy_with_no_guest_eV": {"r²SCAN": 1.98, "PBEsol": 2.32, "RPBE": 1.37}, "log10_of_the_hop's_rate_per_s": {"100 °C": {"r²SCAN": 4.2, "PBEsol": 3.6, "RPBE": 0.9, "spread": 3.3}, "400 °C": {"r²SCAN": 8.3, "PBEsol": 8.0, "RPBE": 6.5, "spread": 1.8}}, "in_r²SCAN": {"with_no_vacancy": {"distance_from_the_site_Å": 0.7, "neighbours": {"N": {"count": 3, "shortest_Å": 1.65, "mean_Å": 1.69}, "Ti": {"count": 7, "shortest_Å": 2.39, "mean_Å": 2.78}}, "charge_e": null, "moment_μB": 0.0, "cell's_moment_μB": 0.0}, "at_the_start": {"neighbours": {"N": {"count": 3, "shortest_Å": 1.64, "mean_Å": 1.68}, "Ti": {"count": 3, "shortest_Å": 2.49, "mean_Å": 2.62}}, "charge_e": null, "moment_μB": 0.0, "cell's_moment_μB": 1.4, "atoms_near": "N 1.51 0.42 -0.47; N 0.08 -1.24 1.14; N -1.62 0.41 -0.43; Ti 2.11 -1.24 0.48; Ti -2.02 -1.55 -0.04; Ti -1.40 2.16 -1.13; O -0.96 -2.09 -1.66; N 0.24 2.95 -0.29; Ti 1.97 2.29 0.17; Ti -1.16 -0.87 2.82; N -1.18 1.20 2.70; N 1.41 2.01 2.08; Ti -2.76 1.01 1.39; O -0.69 1.54 -2.84; Ti -0.48 2.81 1.67; O 1.62 -1.17 -2.79; N -2.77 -1.06 1.77; Ti 2.85 0.34 -1.96; Ti -0.03 -3.28 1.39; O -2.21 2.76 0.66"}, "at_the_top": {"neighbours": {"N": {"count": 2, "shortest_Å": 1.61, "mean_Å": 1.63}, "Ti": {"count": 3, "shortest_Å": 2.59, "mean_Å": 2.72}}, "charge_e": null, "moment_μB": 0.0, "cell's_moment_μB": 0.4, "atoms_near": "N 1.59 0.06 0.24; N -1.63 0.07 0.16; O -0.53 1.05 -2.01; N 0.03 -1.81 1.51; N 0.31 2.51 0.45; Ti -1.42 2.11 -0.48; Ti -1.78 -1.93 0.68; Ti 1.95 -1.56 1.37; O -0.92 -2.58 -1.02; Ti 2.09 1.94 0.98; O 1.65 -1.63 -2.04; Ti 2.96 -0.06 -1.18; Ti -0.44 2.39 2.41; Ti -2.68 0.57 2.13; O -2.18 2.32 1.39; Ti -3.45 -0.13 -0.86; N -1.05 0.71 3.35"}, "moving_most_across_the_top": "the guest", "at_the_end": {"neighbours": {"N": {"count": 2, "shortest_Å": 1.66, "mean_Å": 1.68}, "O": {"count": 1, "shortest_Å": 1.6, "mean_Å": 1.6}, "Ti": {"count": 3, "shortest_Å": 2.43, "mean_Å": 2.71}}, "charge_e": null, "moment_μB": 0.0, "cell's_moment_μB": 0.1}, "jump_Å": 1.5, "neighbours_left_behind": 2, "other_atoms_that_moved_over_1_Å": [], "band": [[0.0, 0.0], [0.2, 0.07], [0.2, 0.08], [0.4, 0.16], [0.9], [1.4, 0.16], [1.4, 0.16], [1.5, -0.01], [1.5, -0.03]], "band's_warnings": ["neb_electronic_states"], "moved_with_spin": false, "rise_in_the_cell's_pressure_from_start_to_top_GPa": -0.98, "estimated_change_at_a_relaxed_volume_eV": {"barrier": -0.01}}}], "run_times": ["r²SCAN relaxations and elastic bands in our DFT code, for a hop into a vacancy, 4 runs (119 atoms): 23 to 35 s each on one H200.", "searches for lower electronic states, and single points in r²SCAN, PBEsol and RPBE, in our DFT code, 7 runs (119 to 120 atoms): 40 to 218 s each on one H200.", "a search for paths on the learned potential PET-MAD-S 1.6, 4 runs (119 atoms): 96 to 1,013 s each on 4 vCPUs (AMD EPYC).", "r²SCAN relaxations and elastic bands in our DFT code, for a hop into a vacancy, 4 runs (119 atoms): 19 to 38 s each on one H100.", "searches for lower electronic states, and single points in r²SCAN, PBEsol and RPBE, in our DFT code, 9 runs (119 to 120 atoms): 51 to 254 s each on one H100.", "r²SCAN relaxations in our DFT code, of a guest on the host's site, 4 runs (120 atoms): 132 to 250 s each on 8 vCPUs (AMD EPYC 9755).", "r²SCAN relaxation of an element's crystal in our DFT code, 2 runs (2 atoms): 9 to 15 s each on 8 vCPUs (AMD EPYC, AMD EPYC 9755).", "PBEsol relaxation of an element's crystal in our DFT code, 2 runs (2 atoms): 7 to 12 s each on 8 vCPUs (AMD EPYC, AMD EPYC 9755).", "RPBE relaxation of an element's crystal in our DFT code, 2 runs (2 atoms): 7 to 12 s each on 8 vCPUs (AMD EPYC, AMD EPYC 9755)."]}